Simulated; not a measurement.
{"formula": "LuNiSn4", "space_group": "Cmmm", "property": "Bader charges", "method": {"name": "r²SCAN, with Bader's analysis of the density", "program": "our DFT code", "known_error": "In our tests on over 100 crystals, our DFT code's and VASP's mean charges of an element differed by 0.01 e in the median, and by about 0.3 e at most, in perchlorates, where our DFT code's match a calculation with all the electrons."}, "notes": ["Sites are numbered by element in the order of the structure's list, and are given only where an element's atoms differ by 0.05 e or more.", "A Bader charge is not an oxidation state: in a salt it's usually smaller, and in an alloy it also counts how the atoms share the space.", "Our own script averages the atoms' charges, and gives any maximum of the density on a bond between two like atoms of a non-metal or metalloid to those atoms.", "Electrons between the atoms, as in an electride, count as an atom's unless the density has a maximum there.", "The values leave out spin–orbit coupling.", "The remaining notes are on the crystal's structure and ground state.", "r²SCAN puts grey tin, the reference for Sn, about 0.1 eV per atom too far below white tin, the metal (against the real difference in Mehl et al., arXiv:2010.07168). So a metal's formation energy can be about 0.1 eV too high for each Sn atom, as our fit to measured intermetallics also finds, with a wide scatter. That changes its energy above the hull only where elemental Sn is a competing phase."], "structure": {"cell": {"a": 4.363, "b": 28.274, "c": 4.398}, "sites": [["Lu", "4i", 0, 0.3073, 0], ["Ni", "4j", 0, 0.0524, 0.5], ["Sn", "2a", 0, 0, 0], ["Sn", "2c", 0.5, 0, 0.5], ["Sn", "4i", 0, 0.1094, 0], ["Sn", "4j", 0, 0.2145, 0.5], ["Sn", "4j", 0, 0.3902, 0.5]], "relaxed_in": "r²SCAN", "starting_structure": "a calculated one from the Materials Project"}, "values": {"mean_charges_e": {"Lu": 1.5, "Ni": -0.43, "Sn": -0.27}, "charges_of_unlike_sites_e": {"Sn1": 0.14, "Sn2": 0.15, "Sn3": -0.12, "Sn4": -0.96, "Sn5": -0.13}, "mean_basin_volumes_Å3": {"Lu": 16.8, "Ni": 14.3, "Sn": 26.1}}, "ground_state": {"method": "r²SCAN", "program": "our DFT code", "energy_above_hull_meV_per_atom": 68, "magnetic_order": "none"}, "run_times": {"this_property": ["Our DFT code, r²SCAN single point with Bader charges (12 atoms, 495 k-points): 24 s on 16 vCPUs (AMD EPYC)."]}}